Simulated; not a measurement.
{"material": "amorphous Ge₂₅Ga₈Te₆₇", "nominal_atomic_percent": {"Ga": 8.0, "Ge": 25.0, "Te": 67.0}, "how_its_cells_were_made": "A learned potential (a NEP) cooled 6 melts of about 100 atoms (starting temperature 1200 K) at 0.7 K/ps, under 0.3 GPa, and another, PET-MAD, annealed them. VASP, in r²SCAN+rVV10 without spin, then relaxed each glass's atoms and volume at 0 K. The melts were cooled under a load, which was chosen to bring six trial glasses near their measured densities. So fast a quench leaves more disorder than a real glass has, and the composition may really crystallise or unmix.", "cell": "Number 1 of 6. One cell's values scatter about the glass's.", "atoms_in_the_cell": {"Ga": 8, "Ge": 25, "Te": 67}, "structure": {"method": "A learned potential's quench, last relaxed in r²SCAN+rVV10 by our DFT code.", "cubic_cell_side_angstrom": 15.007, "positions_angstrom": {"Ga": [[7.63, 5.47, 3.0], [3.91, 8.66, 9.01], [1.12, 7.45, 2.85], [0.31, 1.42, 14.6], [13.51, 8.58, 13.54], [4.8, 1.9, 10.57], [2.7, 6.42, 6.27], [6.4, 6.66, 6.21]], "Ge": [[2.19, 8.51, 12.44], [2.6, 13.26, 1.81], [7.33, 0.54, 12.67], [14.97, 7.55, 8.98], [11.22, 1.89, 12.55], [4.43, 1.98, 0.01], [6.91, 10.42, 5.18], [14.9, 14.92, 3.82], [7.44, 14.29, 4.48], [8.33, 13.4, 13.45], [3.51, 0.04, 13.58], [7.15, 13.28, 8.1], [13.54, 6.35, 5.79], [9.89, 10.55, 2.4], [8.13, 2.94, 5.86], [10.55, 11.51, 5.95], [9.51, 7.45, 0.26], [8.69, 9.79, 11.99], [2.66, 4.65, 13.22], [7.41, 2.06, 1.78], [12.96, 8.37, 2.45], [10.18, 6.74, 11.68], [14.43, 14.23, 7.4], [12.19, 4.52, 8.98], [12.52, 2.43, 5.8]], "Te": [[0.52, 5.39, 7.34], [2.87, 5.8, 3.76], [12.21, 13.77, 8.7], [1.82, 1.53, 4.44], [1.02, 13.19, 9.14], [9.72, 14.36, 0.44], [9.02, 9.46, 6.37], [9.33, 13.77, 6.43], [12.01, 14.44, 13.52], [2.79, 1.98, 8.94], [2.41, 6.94, 10.32], [14.48, 8.64, 4.66], [14.07, 6.14, 1.69], [9.15, 1.55, 3.71], [9.9, 4.56, 10.39], [14.74, 1.82, 7.08], [12.28, 11.16, 7.88], [2.82, 9.01, 6.67], [10.15, 10.45, 14.79], [0.14, 14.12, 1.32], [3.23, 14.42, 8.06], [12.42, 0.7, 3.82], [5.08, 3.52, 12.57], [8.91, 0.16, 10.43], [0.1, 3.59, 11.47], [1.79, 9.38, 1.22], [10.83, 8.77, 10.25], [7.28, 11.1, 14.21], [13.03, 4.38, 4.1], [2.01, 3.21, 0.52], [8.7, 5.72, 5.43], [4.49, 10.76, 10.45], [3.71, 12.62, 14.6], [7.56, 11.67, 2.96], [5.1, 14.44, 11.54], [4.1, 6.19, 14.97], [3.83, 0.35, 2.79], [1.15, 0.28, 12.45], [12.79, 2.03, 14.88], [10.24, 12.76, 11.69], [10.4, 2.36, 7.32], [4.59, 8.41, 13.37], [8.39, 3.31, 14.72], [11.75, 6.58, 13.83], [7.08, 2.27, 9.15], [5.73, 3.67, 2.96], [6.71, 14.68, 1.06], [4.7, 5.07, 7.4], [13.73, 5.97, 10.86], [9.77, 4.8, 1.58], [0.05, 12.79, 5.31], [13.7, 9.95, 11.32], [6.92, 7.86, 2.15], [2.6, 11.17, 3.34], [0.69, 7.22, 14.1], [1.26, 10.89, 12.18], [11.92, 7.23, 7.63], [7.86, 7.27, 12.73], [10.45, 8.02, 3.05], [5.4, 12.24, 6.19], [11.78, 11.8, 3.64], [6.25, 0.65, 7.0], [5.27, 8.39, 4.43], [13.15, 10.26, 0.59], [6.33, 7.53, 8.79], [7.14, 10.27, 9.65], [13.1, 1.88, 10.57]]}}, "density": {"method": "The volume that VASP's r²SCAN+rVV10 gave after the learned potential's quench.", "known_error": "It was about 4% under the measured density in 32 chalcogenide glasses and films.", "g_per_cm3": 5.37}, "thermal_conductivity": {"method": "Calculated by the harmonic theory of Allen and Feldman, in r²SCAN+rVV10 without spin, by our plane-wave PAW DFT code. That relaxed the cell's atoms again at its volume, to 0.003 eV/Å, and found its force constants by perturbation theory, at 420 eV and Γ. They were interpolated to 4×4×4 wavevectors, with the long-ranged forces of the Born charges. A mode's diffusivity sums its couplings to the others by the heat flux, and we gave that sum's delta function a Gaussian's standard deviation of 0.29 meV, which is four spacings of the lower half of the modes. The modes have Bose–Einstein statistics, and the structure is frozen at every temperature. Anharmonicity, the long free paths of sound waves, any electrons' heat and a film's interfaces are left out.", "known_error": "It usually reads low, and it failed its check on changes. For about 35 chalcogenide glasses and films at room temperature, it gave a median of about 0.75 of the measured value, and 0.6 to 1.15 for eight in ten. Most bulk selenides read about 0.7, as did Ge₂Sb₂Te₅, the best-measured film, while one laboratory's films and two Te-rich glasses mostly read high. It followed the changes among bulk Ge–Ga–Se glasses, but among like tellurides it did worse than assuming none. Other temperatures are unchecked, and many such glasses soften or crystallise below 600 K.", "at_300_k_w_per_m_k": 0.133, "along_x_y_and_z_at_300_k_w_per_m_k": [0.135, 0.116, 0.146], "by_temperature_w_per_m_k": {"100 K": 0.125, "150 K": 0.129, "200 K": 0.131, "250 K": 0.132, "300 K": 0.133, "400 K": 0.133, "500 K": 0.133, "600 K": 0.133}}, "dielectric_response": {"method": "Perturbation theory in r²SCAN+rVV10 by our DFT code, on one shifted k-point, with the ions' part from the harmonic modes at Γ. One soft mode can dominate that part in a cell.", "known_error": "These weren't checked against measurements, and defect levels in a quenched cell's gap can inflate them. In 99 chalcogenide cells the electronic constant was a median 6% above that of a method in VASP, and the static one 9%. In this cell, the program warned that the k-points may be too few for this response.", "electronic_dielectric_constant": 14.4, "static_dielectric_constant": 32.2, "mean_born_charges_e": {"Ga": 2.29, "Ge": 2.16, "Te": -1.08}}, "run_times": ["r²SCAN+rVV10 relaxation, perturbation theory with a field and Allen–Feldman sums in our DFT code (100 atoms): 4,782 s on 16 vCPUs (AMD EPYC)."]}